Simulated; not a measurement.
{"formula": "Ca3YGa4", "space_group": "P4/mmm", "property": "plasma frequency and Fermi velocity", "method": {"name": "r²SCAN", "program": "The DFT code and BoltzTraP2 26.3.1", "known_error": "In our tests on 28 metals, its plasma frequencies missed the measured ones by 13% in the median and were mostly too high, most of all in the magnets Fe and FeSn, at 1.7 and 2.6 times the measured."}, "notes": ["BoltzTraP2 interpolated the bands from 693 irreducible k-points. The sums over the Fermi surface are at 300 K, without spin–orbit coupling. The plasma frequency is Drude's, unscreened. All electrons are taken to have one mean free path λ, which isn't calculated. Correlations that make electrons heavier are left out."], "values": {"plasma_frequency_eV": 5.24, "rms_fermi_velocity_1e5_m_per_s": 7.21, "resistivity_times_mean_free_path_1e-16_ohm_m2": 14.1, "lowest_plasma_frequency_eV": 5.16, "highest_plasma_frequency_eV": 5.28, "resistivity_times_mean_free_path_along_best_axis_1e-16_ohm_m2": 14.0, "resistivity_times_mean_free_path_along_worst_axis_1e-16_ohm_m2": 14.2}, "structure": {"cell": {"a": 3.616, "c": 14.585}, "sites": [["Ca", "1a", 0, 0, 0], ["Ca", "2g", 0, 0, 0.2526], ["Y", "1b", 0, 0, 0.5], ["Ga", "2h", 0.5, 0.5, 0.1274], ["Ga", "2h", 0.5, 0.5, 0.3811]], "relaxed_in": "r²SCAN", "starting_structure": "a calculated one from the Alexandria database"}, "ground_state": {"method": "r²SCAN", "program": "dft", "energy_above_hull_meV_per_atom": 69, "magnetic_order": "none"}, "notes_on_the_results": {"notes": ["The plasma frequency is 5.28 eV in the ab plane and 5.16 along c, with a root mean square of 5.24. On their own k-mesh, these sums have 0.48 states per eV and atom at the Fermi level.", "The resistivity times λ is 14.0 × 10⁻¹⁶ Ω m² in the ab plane and 14.2 along c, with a harmonic mean of 14.1."]}, "run_times": {"this_property": ["r²SCAN single point with band energies, 2 runs (8 atoms, 256 k-points): 15 s (bands at 56 k-points) and 19 s (bands at 112 k-points) on 4 vCPUs (AMD EPYC).", "r²SCAN single point with band energies, 5 runs (8 atoms, 256 k-points): from 10 s (bands at 275 k-points) to 12 s (bands at 320 k-points) on 16 vCPUs (AMD EPYC), summing to 55 s.", "BoltzTraP2, band interpolation and Boltzmann transport, 4 runs (8 atoms, 8 bands): from 11 s (56 irreducible k-points) to 16 s (275 irreducible k-points) on 4 vCPUs, summing to 54 s.", "Together these used 21 vCPU-minutes."]}}